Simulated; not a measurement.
{"formula": "Ni2TiS3", "space_group": "P2_1/m", "property": "magnetic moments under pressure", "method": {"name": "r²SCAN+rVV10, from cells of slightly less and more volume with the shape and atoms relaxed, at 0 K", "program": "dft", "known_error": "In our tests of r²SCAN on three strongly magnetic metals, the net moment's fall with pressure was within 12% of the measured one in two of them, but three times too small in YFe₂, and in 29 crystals whose d ln m/d ln V was 1 or more, another meta-GGA found no magnetic order in half, and typically differed by a factor of two in the rest."}, "notes": ["Its molecules, chains or layers are only weakly bound to one another, so the modulus, and any slope per GPa, is rough.", "The remaining notes are on the crystal's structure and ground state.", "Without a U, r²SCAN+rVV10 can turn an insulating sulfide or selenide with moments into a metal, as r²SCAN did GaV₄S₈ in our tests, though most such metals had no gap in HSE06 either.", "r²SCAN+rVV10 can give a metal moments that are too large, or that the real one lacks, and can choose the wrong order."], "caution": "The crystal's structure or ground state is in some doubt; see the notes after the results.", "values": {"log_moment_slope_with_log_volume": 1.16, "hydrostatic_bulk_modulus_GPa": 34.0}, "structure": {"cell": {"a": 6.424, "b": 3.466, "c": 9.177, "beta": 98.41}, "sites": [["Ni", "2e", 0.0734, 0.25, 0.4191], ["Ni", "2e", 0.6062, 0.25, 0.0813], ["Ti", "2e", 0.2197, 0.25, 0.7046], ["S", "2e", 0.556, 0.25, 0.8336], ["S", "2e", 0.7407, 0.25, 0.4924], ["S", "2e", 0.9511, 0.25, 0.1755]], "relaxed_in": "r²SCAN+rVV10", "starting_structure": "a calculated one from the Alexandria database"}, "ground_state": {"method": "r²SCAN+rVV10", "program": "dft", "energy_above_hull_meV_per_atom": 108, "magnetic_order": "antiferromagnetic", "kind_of_order_is_decided_in_this_method": false}, "notes_on_the_results": {"notes": ["With 2% less and more volume (steps of 0.02 in ln V), and the shape and atoms relaxed, in the same magnetic order, the pressure changes by +0.75 and −0.61 GPa, which is a bulk modulus of 34.0 GPa. Each 1% of volume changes a by 0.58%, b by 0.13% and c by 0.38%, and the angles too.", "The integral of the spin density's size, which is 0.19 μB per atom, changes by −2.50% when squeezed and by +2.15% when stretched, so d ln m/d ln V is 1.16.", "The remaining notes are on the crystal's structure and ground state.", "The magnetic order is undecided, since the lowest states are too close to rank with confidence."]}, "run_times": {"this_property": ["r²SCAN+rVV10 relaxation in a fixed cell, 9 runs (24 atoms, 216 k-points, spin-polarised): from 79 s (4 steps) to 3.6 min (5 steps) on 16 vCPUs, summing to 21 min."]}}